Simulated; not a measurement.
{"formula": "CsLiHg2Br6", "space_group": "R-3", "property": "relaxed structure and formation energy", "method": {"name": "r²SCAN+rVV10", "program": "dft"}, "notes": ["The values with spin–orbit coupling rest on a further run, with no atom moved. All the others leave it out.", "The hull is built from a list of measured and predicted phases of these elements, in the same method. Most of those were relaxed by a learned potential and then loosely by DFT, which in a few left the potential's cell as it was.", "The formation energy is relative to bcc Cs, bcc Li, solid Hg and solid Br₂.", "Our list of phases has no other structure of this formula, so none was compared.", "The gap of a halide in r²SCAN+rVV10 is typically 25 to 35% too narrow, by our tests.", "With spin–orbit coupling a gap in r²SCAN+rVV10 is usually too narrow, so it needn't be nearer the real one than the gap without."], "caution": "Some of these results are doubtful; see the notes after them.", "structure": {"cell": {"a": 6.923, "c": 25.825}, "sites": [["Cs", "3a", 0, 0, 0], ["Li", "3b", 0, 0, 0.5], ["Hg", "6c", 0, 0, 0.1672], ["Br", "18f", 0.0013, 0.3248, 0.439]], "relaxed_in": "r²SCAN+rVV10", "before_relaxation": {"source": "a calculated one from the Alexandria database", "space_group": "R-3", "cell": {"a": 7.447, "c": 25.1}, "sites": [["Cs", "3a", 0, 0, 0], ["Li", "3b", 0, 0, 0.5], ["Hg", "6c", 0, 0, 0.2239], ["Br", "18f", 0.0065, 0.3027, 0.4338]]}}, "values": {"formation_energy_eV_per_atom": -1.059, "energy_above_hull_meV_per_atom": 46, "cohesive_energy_eV_per_atom": 2.34, "band_gap_eV": 2.52, "gap_is_direct": false, "least_direct_gap_eV": 2.53, "density_g_per_cm3": 4.74, "volume_Å3_per_atom": 35.73, "magnetic_order": "none", "formation_energy_with_spin_orbit_eV_per_atom": -1.052, "band_gap_with_spin_orbit_eV": 2.4, "least_direct_gap_with_spin_orbit_eV": 2.41, "dimensions_of_bonding": 3, "is_polar": false, "nearest_neighbours_Å": {"Li–Br": 2.74, "Hg–Br": 2.81, "Cs–Br": 3.6}, "neighbours": {"Cs": "6 Br at 3.60 Å", "Li": "6 Br at 2.74 Å [LiBr₆ octahedron]", "Hg": "6 Br (3 at 2.81 and 3 at 2.84 Å) [HgBr₆ octahedron]", "Br": "1 Li at 2.74 Å, 2 Hg at 2.81 and 2.84 Å and 1 Cs at 3.60 Å"}, "shortest_distances_of_other_pairs_Å": {"Li–Hg": 4.0, "Hg–Hg": 4.0}, "lowest_mixture_of_other_formulas": [{"formula": "CsHg2Br5", "space_group": "P2_1/m", "share_of_atoms": 0.8, "formation_energy_eV_per_atom": -0.947, "structure_is_from": "the Materials Project"}, {"formula": "LiBr", "space_group": "Fm-3m", "share_of_atoms": 0.2, "formation_energy_eV_per_atom": -1.736, "structure_is_from": "the Materials Project"}], "energy_above_that_mixture_meV_per_atom": 46}, "notes_on_the_results": {"notes": ["DFT reaches this structure both by itself and after a learned potential has taken the relaxation's first steps. No distortion of lower symmetry was looked for, except any that an order of spins or orbitals brings, so the crystal may be unstable against one.", "The crystal's relaxation moved far from the starting structure.", "Through its 6 Br, Li shares edges with 6 Hg. Through its 6 Br, Hg shares edges with 3 Li and 3 Hg. That count leaves out Cs.", "No moments survive from a start with parallel spins.", "The band gap is indirect, from the zone-boundary point k = (0, 0, 1.5) to Γ. The least direct gap lies at Γ. Here k is in the reciprocal axes of the conventional cell."], "on_the_method": {"known_error": "On compounds with a large volume per atom in our tests, it missed measured formation enthalpies by 0.06 eV per atom and volumes by 1.7% on average. Its competing phases and elements may have used any of our builds. Put on one zero, their energies agreed within 0.13 meV per atom in nine of ten, but about one magnetic run in fifty ended in another state."}}, "run_times": {"relaxation_and_ground_state": ["The learned potential PET-MAD, first guess at the structure, which DFT may not use (10 atoms): 14 s on 4 vCPUs (AMD EPYC).", "r²SCAN+rVV10 single point, 3 runs (10 atoms, 25 k-points): from 9 s to 13 s (spin-polarised) on 4 vCPUs (Intel Xeon), summing to 35 s.", "r²SCAN+rVV10 relaxation, 3 runs (10 atoms): from 10 s (25 k-points, 2 steps) to 36 s (16 k-points, 9 steps) on 4 vCPUs (Intel Xeon), summing to 76 s.", "r²SCAN+rVV10 relaxation (10 atoms, 128 k-points, 2 steps): 9 s on 16 vCPUs (Intel Xeon).", "r²SCAN+rVV10 single point with band energies (10 atoms, 32 k-points, bands at 50 k-points): 10 s on 16 vCPUs (Intel Xeon).", "r²SCAN+rVV10 single point with band energies (10 atoms, 32 k-points, bands at 6 k-points): 9 s on 4 vCPUs (Intel Xeon).", "r²SCAN+rVV10+SOC single point with band energies, 2 runs (10 atoms, 25 k-points): 5 s (bands at 8 k-points) and 10 s (with a search for the band edges over many further k-points) on 16 vCPUs.", "Together these used 18 vCPU-minutes."]}}